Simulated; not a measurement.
{"formula": "LaHBr2", "space_group": "P6_3/mmc", "property": "orbital make-up of the electronic states", "method": {"name": "r²SCAN+rVV10, with Löwdin's projections of the states", "program": "our DFT code", "known_error": "In our tests on 61 crystals, our DFT code and VASP agreed within 0.05 eV on a centre and 1 point on a share nine times in ten, but another choice of orbitals often changes a share by 10 to 60% of itself, and typically moves a centre by 0.1 eV, or by 0.3 for an early metal's d and 0.7 for a metal's p."}, "notes": ["Our DFT code projects the states on free atoms' orbitals, made orthogonal by Löwdin's method, and our own script averages over energy, so counts and shares are approximate.", "A shell's centre is the mean energy of the middle 80% of its filled states, over all its element's atoms, and its marks are the means around their 10% and 90% points. Its count includes its share of the bonds, so a formally empty shell has one too.", "Energies are from the valence-band top, and states are counted down to −12 eV, or −17 for La 5d and Br 4p. A shell may have gaps between its marks, so its centre is a mean and needn't be a level. Weight in a distant band can pull a mark far out, and the centre too.", "The shares of the highest filled and the lowest empty state are means over any states that are degenerate with them. Those within 0.3 eV can differ, since a flatter band nearby can outweigh that state.", "The rest of the states lies in shells that aren't named, such as most elements' outer s, or in no orbital, as between the atoms. Most metals' empty p shells aren't projected on, so their neighbours' counts and shares take in part of that weight.", "The d shell of La is wide enough to take in part of the neighbours' states, so its weight in the filled states can be too high.", "The f shell of La is empty in the free atom, so its count is mixed in from other states, and its weight in the filled states depends much on the projection.", "r²SCAN puts the empty f levels of La too low, so their share of the lowest empty states can be too high.", "These states are calculated without spin–orbit coupling, which would split Br 4p.", "The remaining notes are on the crystal's structure and ground state.", "The gap of a halide in r²SCAN+rVV10 is typically 25 to 35% too narrow, by our tests."], "values": {"filled_shells": {"La 5d": {"electrons_per_atom": 1.8, "centre_eV": null, "lower_mark_eV": null, "upper_mark_eV": -0.4}, "La 4f": {"electrons_per_atom": 0.2, "centre_eV": -0.82, "lower_mark_eV": -1.9, "upper_mark_eV": -0.2}, "H 1s": {"electrons_per_atom": 1.1, "centre_eV": -1.1, "lower_mark_eV": -2.8, "upper_mark_eV": -0.2}, "Br 4p": {"electrons_per_atom": 5.3, "centre_eV": -1.5, "lower_mark_eV": -2.6, "upper_mark_eV": -0.7}}, "shares_within_0.3_eV_of_the_valence_band_top_percent": {"Br 4p": 51, "H 1s": 28, "La 5d": 12, "La 4f": 6, "the rest": 2}, "shares_within_0.3_eV_of_the_conduction_band_bottom_percent": {"La 4f": 82, "La 5d": 13, "Br 4p": 2, "the rest": 2}, "shares_of_the_highest_filled_state_percent": {"Br 4p": 50, "H 1s": 33, "La 4f": 12, "La 5d": 2, "the rest": 2}, "shares_of_the_lowest_empty_state_percent": {"La 5d": 51, "La 4f": 30, "Br 4p": 5, "H 1s": 1, "the rest": 13}}, "structure": {"cell": {"a": 4.096, "c": 13.96}, "sites": [["La", "2b", 0, 0, 0.25], ["H", "2c", "1/3", "2/3", 0.25], ["Br", "4f", "1/3", "2/3", 0.6103]], "relaxed_in": "r²SCAN+rVV10", "starting_structure": "a calculated one from the Materials Project"}, "ground_state": {"method": "r²SCAN+rVV10", "program": "our DFT code", "energy_above_hull_meV_per_atom": 0, "magnetic_order": "none"}, "notes_on_the_results": {"notes": ["Part of La 5d lies far down, among the s bands, which pull its lower mark down to −9.7 eV, and can pull its centre too, which comes out at −2.00 eV, so neither is given as a value."]}, "run_times": {"this_property": ["Our DFT code, r²SCAN+rVV10 single point with density of states (8 atoms, 147 k-points, 1,024-point k-mesh for the density of states): 9 s on 16 vCPUs (AMD EPYC)."]}}